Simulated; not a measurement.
{"formula": "CuGa2AsSe2", "space_group": "I-4m2", "property": "point defect", "of": {"defect": "Ga on Cu's site"}, "method": {"name": "r²SCAN supercell at one k-point, searched from several starting structures in PBEsol, corrected for its size, and set against HSE06's band edges", "program": "VASP 6.6.1, with our DFT code for the band edges and the permittivity, and pydefect 0.10.1 for the correction", "known_error": "This sort of defect wasn't checked systematically, but donors' levels deeper than 0.1 eV were 0.4 eV from measured ones on average, and anion vacancies' 0.6 eV; formation energies were 0.5 eV off for Schottky and Frenkel pairs, nearly all in halides, and a like calculation of neutral oxygen vacancies was 0.8 eV off."}, "notes": ["Charges from +2 to −2 were calculated, in a supercell of 54 atoms whose images lie 11.9 Å apart. There, at one mean-value k-point, away from Γ, VASP relaxed 16 defect structures with PBEsol, and then, with r²SCAN, the best at each charge that the defect held. A relaxation stops, often at its first step in the second functional, once it is predicted to gain under 4 meV more in the first or 8 meV in the second, and that gain is counted. One that runs out of steps may have up to 50 meV left. The size correction (after Kumagai and Oba) uses a static permittivity of 11.2 to 12.2 by axis, from our DFT code's perturbation theory with r²SCAN. That functional gives this crystal a direct gap of only 0.19 eV, so the permittivity is a rough one, from a coarse k-mesh that avoids the points of high symmetry.", "The remaining notes are on the crystal's structure and ground state.", "r²SCAN puts Cu's and Ag's filled d levels too high, so such a compound's gap is typically 0.6 to 1.1 eV too narrow, and can close."], "caution": "Some of these results are doubtful; see the notes after them.", "structure": {"cell": {"a": 3.963, "c": 16.921}, "sites": [["Cu", "2a", 0, 0, 0], ["Ga", "4e", 0, 0, 0.3337], ["As", "2c", 0, 0.5, 0.25], ["Se", "4f", 0, 0.5, 0.5803]], "relaxed_in": "r²SCAN", "starting_structure": "a calculated one, made by putting other elements into a structure from the Materials Project or the Crystallography Open Database and relaxing it with the learned potential PET-OMat"}, "values": {"host_band_gap_eV": 0.89, "stable_charges": [2, 1, 0], "transition_levels": [{"charges": "+2/+1", "above_valence_band_eV": 0.85, "below_conduction_band_eV": 0.03, "kind": "shallow donor"}, {"charges": "+1/0", "above_valence_band_eV": 0.88, "below_conduction_band_eV": 0.01, "kind": "shallow donor"}], "formation_energy_with_fermi_level_at_valence_band_top_eV": {"+2": -0.1, "+1": 0.75, "0": 1.63}, "formation_energy_with_fermi_level_in_mid_gap_eV": 0.78, "growth_for_these_energies": {"favours_the_defect": "most", "chemical_potentials_from_elements_at_0_K_eV": {"Ga": -0.47, "Cu": 0.0}, "in_equilibrium_with": ["the phases into which the crystal would decompose, in its place", "solid GaAs from the Materials Project", "solid GaSe from the Materials Project"]}, "opposite_growth": {"chemical_potentials_from_elements_at_0_K_eV": {"Ga": -0.91, "Cu": 0.0}, "in_equilibrium_with": ["the phases into which the crystal would decompose, in its place", "elemental As", "elemental Cu", "solid CuGaSe₂ from the Materials Project"], "adds_to_formation_energy_eV": 0.43}}, "ground_state": {"method": "r²SCAN", "program": "our DFT code", "energy_above_hull_meV_per_atom": 12, "magnetic_order": "none"}, "notes_on_the_results": {"notes": ["Aligned by the mean electrostatic potential, HSE06's valence-band top lies 0.51 eV below r²SCAN's, and its conduction-band bottom 0.19 eV above r²SCAN's, whose gap is 0.19 eV with the supercell's settings. Unless it is said below, a deep level stays put while those edges move, so its depth changes by that edge's shift.", "The level (+2/+1) is shallow: no deeper state of its electron was found by a search that began in PBEsol, and a hydrogen-like model with a calculated band mass of 0.086 free-electron masses binds it by roughly 0.034 eV. The level (+1/0) is shallow: no deeper state of its electron was found by a search that began in PBEsol, and a hydrogen-like model with a calculated band mass of 0.086 free-electron masses binds it by under 0.01 eV.", "At a charge of +2, it has 4 Se at 2.44 Å, where Cu had 4 Se at 2.40 Å.", "At a charge of 0 it or the atoms near it can rearrange, but the best such structure that was found misses being stable by 0.28 eV where it comes nearest: it has 3 Se at 2.55 to 2.61 Å, 1 Cu at 2.65 Å and 2 Ga at 2.81 to 2.85 Å, where Cu had 4 Se at 2.40 Å (of which 1 Se is now 4.01 Å away), and lies 1.7 Å off the site.", "These energies put the crystal 12 meV per atom above its competing phases of other formulas, which is within the functional's error, so it is taken as level with them, which narrows the chemical potentials' range or fixes them.", "With the Fermi level at the valence-band top, the formation energy is 3.77 eV at a charge of −1 and 4.84 eV at −2. By these runs those charges are never stable, and in a larger cell the defect may not keep them.", "With the Fermi level less than 0.05 eV above the valence-band top its energy is below zero, so it would form until it had pushed the Fermi level back.", "With so narrow a gap in r²SCAN the bands are far from parabolic, so the band mass is rough, and so is a shallow level's depth. Only the nearest neighbours are listed, so longer bonds may be left out."]}, "run_times": {"this_property": ["Our DFT code, r²SCAN single point (6 atoms, 64 k-points): 6 s on 4 vCPUs (AMD EPYC).", "Our DFT code, HSE06 single point with band energies, 2 runs (6 atoms, 147 k-points): 45 s (bands at 1 k-point) and 72 s (bands at 3 k-points) on 16 vCPUs (AMD EPYC).", "Our DFT code, HSE06 single point (6 atoms, 147 k-points): 40 s on 16 vCPUs (AMD EPYC).", "Our DFT code, r²SCAN single point with band energies (6 atoms, 144 k-points, bands at 4 k-points): 8 s on 4 vCPUs (AMD EPYC).", "Our DFT code, r²SCAN DFPT permittivity and Born charges with their ground state (6 atoms, 64 k-points): 4.4 min on 4 vCPUs (AMD EPYC).", "Our DFT code, r²SCAN DFPT Γ-point phonons with their ground state (6 atoms, 64 k-points): 14 min on 4 vCPUs (AMD EPYC).", "pydefect, finite-size charge corrections, 21 runs: 2 to 3 s each on 4 vCPUs, summing to 51 s.", "Its runs, timed or not, include those on the perfect crystal, and any on an element, but not those behind its hull of competing phases."]}}